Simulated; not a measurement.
{"formula": "K2CuCoF6", "space_group": "P4/mmm", "property": "Bader charges", "method": {"name": "r²SCAN+U (U = 2.3 eV on Co), with Bader's analysis of the density", "program": "our DFT code", "known_error": "In our tests on over 100 crystals, our DFT code's and VASP's mean charges of an element differed by 0.01 e in the median, and by about 0.3 e at most, in perchlorates, where our DFT code's match a calculation with all the electrons."}, "notes": ["A Bader charge is not an oxidation state: in a salt it's usually smaller, and in an alloy it also counts how the atoms share the space.", "Our own script averages the atoms' charges, and gives any maximum of the density on a bond between two like atoms of a non-metal or metalloid to those atoms.", "Electrons between the atoms, as in an electride, count as an atom's unless the density has a maximum there.", "The remaining notes are on the crystal's structure and ground state.", "r²SCAN+U can choose the wrong magnetic order, or give one to a crystal that really has none."], "caution": "The crystal's structure or ground state is in some doubt; see the notes after the results.", "values": {"mean_charges_e": {"K": 0.9, "Cu": 1.38, "Co": 1.56, "F": -0.79}, "mean_basin_volumes_Å3": {"K": 17.5, "Cu": 8.5, "Co": 8.8, "F": 13.2}}, "structure": {"cell": {"a": 4.064, "c": 7.978}, "sites": [["K", "2g", 0, 0, 0.2439], ["Cu", "1c", 0.5, 0.5, 0], ["Co", "1d", 0.5, 0.5, 0.5], ["F", "2e", 0, 0.5, 0.5], ["F", "2f", 0, 0.5, 0], ["F", "2h", 0.5, 0.5, 0.2457]], "relaxed_in": "r²SCAN+U (U = 2.3 eV on Co)", "starting_structure": "a calculated one, made by putting other elements into a structure from the Materials Project or the Crystallography Open Database and relaxing it with the learned potential PET-OMat"}, "ground_state": {"method": "r²SCAN+U", "program": "our DFT code", "energy_above_hull_meV_per_atom": 15, "magnetic_order": "ferrimagnetic"}, "notes_on_the_results": {"notes": ["The remaining notes are on the crystal's structure and ground state.", "The crystal comes out as a metal with its U, which suits insulators: a U favours moments, and an order of charges or orbitals that would open a gap can be missed."]}, "run_times": {"this_property": ["Our DFT code, r²SCAN+U single point with Bader charges (10 atoms, 648 k-points, spin-polarised): 61 s on 16 vCPUs (Intel Xeon)."]}}